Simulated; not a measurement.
{"material": "amorphous SiO₂/largely crystalline HfO₂ with an oxide layer of Tc", "family": "dipole layers between amorphous silica and largely crystalline hafnia", "design": {"dopant": "Tc", "codopant": null, "share": 50}, "added_cations_1e14_per_cm2": {"Tc": 7.26}, "method": "Learned potentials made this structure. NEP89 quenched the two films, and PET-MAD relaxed them, and then, with every mass set to 25 u, melted the middle of the stack at 5000 K, held it at 3200 K for 4.5 ps, cooled it to 1400 K in 9 ps and then to 100 K, and relaxed it. r²SCAN at 500 eV (PAW, Γ point, dipole correction) then relaxed it for up to 12 steps, towards 0.12 eV/Å. Atoms tagged 0 stayed where the potentials put them, and those tagged 2 moved as one body. The undoped stacks' and crystalline oxides' values were calculated beforehand in the DFT code, with the same PAW files. A threshold shift is the vacuum step of a blank, which is the same stack with a layer of HfO₂, less this stack's. In trials with Tc alone, no chain of bonds joined the silica to the hafnia in 8 of 11 cells. The shift of such a cell is that of two separate faces with the oxide between them, and not of a bonded gate stack.", "check_against_measurements": "This method missed its check: for six elements, differences between mean shifts were 0.32 V off, where 0.25 was allowed and predicting no change gives 0.44. That supports a large change's direction, and not its size. The other quantities are unchecked. No measured shift was compared for Tc.", "limits": "There is no silicon channel, gate metal or fixed charge, and the layer was put at the interface by hand. The potentials have no explicit long-range electrostatics. PET-MAD's energies favour large dipoles more than r²SCAN's do, so it probably exaggerates differences between layers. The slab's free faces can set its gap. The melt's height is fixed by an assumed volume for each oxide, which the added thickness mostly repeats.", "note": "This is one small glass. Its step scatters from glass to glass by 0.6 to 1.2 V, depending on the layer, so only the mean of many is a prediction. A state's shares are as the DFT code divides it among the atoms, and another division would give other shares.", "zero_of_the_shifts": "The blank only adds HfO₂ to HfO₂, which should shift nothing, yet its vacuum step lies 0.26 ± 0.05 V from that of the stack with no layer, for an unknown cause. So the zero of these shifts is unsure by about that much, and those from the blank were mostly more negative than the measured ones.", "left_out_of_the_mean_because": "the gap was under 0.2 eV", "r2SCAN": {"vacuum_step_hafnia_less_silica_eV": -2.073, "slab_gap_eV": 0.047, "highest_filled_state_shares": {"O": 0.43, "Si": 0.0, "Hf": 0.04, "Tc": 0.53}, "lowest_empty_state_shares": {"O": 0.44, "Si": 0.0, "Hf": 0.03, "Tc": 0.53}, "threshold_shift_V": 0.645, "largest_force_left_eV_per_angstrom": 0.917, "dopants": {"Tc": {"effective_coordination_number": 3.82, "oxygen_bond_angstrom": 1.728, "share_of_its_oxygens_on_Si": 0.06, "share_of_its_oxygens_on_Hf": 0.47}}, "Si_O_Si_bridges": 47, "oxygens_on_one_Si": 2, "O_O_bonds": 1}, "structure_from_the_learned_potentials": {"cell_angstrom": [10.5, 10.5, 33.0], "elements": "O Si Si Si O O O Si O O O Si Si O Si O Si Si Si O Si O O Si O O O Si Si O O O O O Si O O Si O O Si O O O O Si O O Si O O O O Si O Si O O O Si Si O O Si O O O O O O O O O O O O O O O Hf O O O Hf O O O Hf O O Hf O Hf O O O O Hf O O O Hf O O Hf O O Hf Hf Hf O O O Hf O Hf O O O O O Hf Hf Hf Hf O O O Hf Hf O O Hf O O O Hf Hf Hf O Hf O O O O Tc O Tc O O O O O O O O Tc O O O O O Tc Tc O O O O O O O Tc O O O O Tc O Tc O", "tags": "001111000001101110010001101001100011101001111100110101001111100011011110122121111112121212212111211222211221211221212212121221111222122211212221111111111111111111111111111111111111", "positions_angstrom": [[3.377, 3.662, 6.174], [4.443, 4.417, 7.158], [7.019, 6.412, 9.339], [3.654, 1.113, 12.563], [7.466, 6.812, 12.7], [1.276, 6.055, 12.041], [4.053, 10.207, 8.623], [3.452, 9.07, 7.62], [10.32, 10.194, 5.988], [0.429, 7.787, 7.271], [9.6, 4.135, 7.486], [3.572, 8.778, 12.378], [4.745, 10.26, 10.107], [0.727, 4.237, 5.53], [4.722, 3.736, 12.8], [4.082, 0.943, 10.996], [0.823, 7.564, 11.618], [1.226, 7.245, 8.619], [0.24, 4.218, 8.604], [3.332, 4.585, 13.03], [5.361, 7.169, 7.102], [0.87, 9.965, 8.443], [9.397, 2.346, 5.497], [8.28, 7.874, 11.743], [0.774, 1.298, 10.276], [4.699, 8.564, 6.716], [8.064, 1.781, 11.008], [9.644, 3.925, 5.899], [10.428, 0.563, 9.118], [1.982, 8.568, 12.146], [9.074, 10.353, 9.67], [4.219, 6.012, 7.035], [7.773, 5.666, 8.13], [6.551, 6.678, 6.11], [1.113, 2.258, 11.546], [4.832, 3.487, 11.197], [9.861, 3.704, 9.909], [0.819, 9.331, 6.943], [4.542, 2.221, 13.363], [2.749, 7.837, 8.458], [1.814, 3.294, 6.377], [8.039, 7.249, 10.25], [2.088, 1.53, 12.591], [3.798, 10.145, 13.235], [5.992, 4.597, 13.3], [2.44, 4.995, 11.722], [6.019, 4.172, 6.766], [0.948, 5.666, 8.716], [7.812, 0.184, 10.639], [6.342, 0.046, 9.949], [9.992, 1.498, 7.864], [9.838, 7.822, 12.186], [1.41, 1.772, 5.967], [4.645, 4.627, 10.079], [2.364, 9.515, 6.492], [7.235, 5.285, 6.62], [4.135, 7.556, 13.31], [1.832, 3.638, 11.063], [0.678, 7.78, 10.033], [9.023, 3.112, 11.212], [7.477, 5.205, 13.021], [4.112, 3.984, 8.683], [5.928, 7.349, 8.63], [10.37, 1.303, 6.283], [6.101, 5.331, 10.11], [10.197, 2.641, 12.242], [1.483, 3.366, 7.975], [7.824, 9.454, 11.757], [4.415, 8.898, 10.984], [8.176, 4.339, 11.829], [3.471, 5.631, 10.623], [8.346, 4.826, 5.504], [6.508, 4.535, 22.632], [3.393, 5.347, 25.686], [10.392, 0.096, 25.682], [0.432, 8.714, 21.274], [6.892, 7.874, 25.495], [3.724, 4.512, 22.548], [1.672, 6.712, 23.835], [3.302, 8.251, 23.42], [5.12, 6.836, 23.748], [1.734, 1.48, 23.81], [3.219, 9.849, 21.99], [10.393, 3.873, 27.071], [8.747, 2.512, 20.314], [8.641, 2.579, 27.443], [8.881, 3.869, 23.221], [1.642, 1.209, 25.965], [8.776, 1.081, 17.147], [5.142, 7.831, 27.451], [3.393, 3.871, 27.068], [8.653, 1.442, 23.763], [5.144, 1.208, 25.965], [3.49, 8.733, 18.674], [10.352, 6.249, 21.999], [10.495, 0.839, 22.007], [3.391, 2.62, 25.482], [8.382, 0.266, 21.707], [8.18, 7.793, 19.216], [1.646, 5.019, 27.502], [3.392, 0.093, 25.679], [8.642, 6.465, 25.982], [1.642, 2.579, 27.436], [8.142, 8.481, 16.297], [1.757, 5.422, 22.212], [8.643, 10.276, 27.499], [10.393, 5.349, 25.69], [6.86, 8.293, 23.388], [10.391, 9.128, 27.078], [8.296, 9.86, 18.05], [7.87, 5.235, 20.176], [5.142, 2.578, 27.437], [10.385, 2.624, 25.484], [8.41, 5.53, 22.215], [5.143, 5.018, 27.501], [10.377, 7.924, 23.333], [10.383, 7.875, 25.496], [8.64, 7.832, 27.457], [3.579, 2.637, 18.681], [6.891, 2.622, 25.483], [1.493, 4.0, 23.63], [8.642, 1.212, 25.968], [7.053, 2.789, 23.401], [5.145, 6.46, 25.979], [6.894, 3.871, 27.07], [6.857, 6.028, 17.65], [5.072, 1.753, 23.735], [10.142, 4.588, 18.93], [5.093, 0.326, 22.056], [3.392, 9.127, 27.074], [6.894, 5.347, 25.687], [1.644, 10.274, 27.496], [10.486, 2.531, 23.333], [5.141, 10.274, 27.497], [1.64, 7.832, 27.449], [8.644, 5.02, 27.503], [5.111, 5.908, 21.885], [3.219, 2.81, 23.479], [6.893, 9.126, 27.077], [10.292, 3.144, 15.449], [1.643, 6.461, 25.979], [6.893, 0.094, 25.682], [3.39, 7.872, 25.494], [8.59, 6.744, 23.868], [1.441, 9.228, 23.498], [4.69, 9.89, 18.484], [8.094, 3.814, 16.986], [3.674, 3.365, 20.166], [6.676, 9.613, 21.776], [8.762, 10.286, 19.924], [0.016, 8.608, 14.759], [4.874, 8.368, 16.024], [4.293, 0.431, 17.241], [10.337, 9.136, 17.568], [10.121, 6.471, 16.503], [7.364, 1.0, 17.44], [9.856, 8.11, 16.22], [6.782, 1.606, 21.833], [1.824, 0.159, 20.042], [4.517, 5.72, 15.529], [6.954, 6.964, 21.911], [5.06, 9.397, 23.603], [7.064, 6.496, 19.228], [1.377, 10.146, 21.563], [5.183, 4.198, 20.276], [0.632, 2.051, 18.938], [2.362, 7.398, 15.606], [8.346, 5.029, 14.385], [6.262, 9.146, 18.273], [4.854, 0.316, 19.993], [7.758, 2.28, 14.694], [8.652, 3.5, 15.429], [3.263, 6.93, 21.841], [2.44, 4.616, 20.216], [0.512, 3.542, 21.463], [8.78, 9.194, 23.078], [3.969, 7.255, 15.142], [5.445, 6.756, 19.906], [10.253, 3.172, 19.819], [3.545, 2.076, 21.499]]}, "structure_after_r2SCAN": {"cell_angstrom": [10.5, 10.5, 33.0], "elements": "O Si Si Si O O O Si O O O Si Si O Si O Si Si Si O Si O O Si O O O Si Si O O O O O Si O O Si O O Si O O O O Si O O Si O O O O Si O Si O O O Si Si O O Si O O O O O O O O O O O O O O O Hf O O O Hf O O O Hf O O Hf O Hf O O O O Hf O O O Hf O O Hf O O Hf Hf Hf O O O Hf O Hf O O O O O Hf Hf Hf Hf O O O Hf Hf O O Hf O O O Hf Hf Hf O Hf O O O O Tc O Tc O O O O O O O O Tc O O O O O Tc Tc O O O O O O O Tc O O O O Tc O Tc O", "tags": "001111000001101110010001101001100011101001111100110101001111100011011110122121111112121212212111211222211221211221212212121221111222122211212221111111111111111111111111111111111111", "positions_angstrom": [[3.377, 3.662, 6.174], [4.443, 4.417, 7.158], [7.017, 6.408, 9.337], [3.646, 1.105, 12.561], [7.464, 6.787, 12.689], [1.277, 6.037, 12.047], [4.053, 10.207, 8.623], [3.452, 9.07, 7.62], [10.32, 10.194, 5.988], [0.429, 7.787, 7.271], [9.6, 4.135, 7.486], [3.589, 8.773, 12.376], [4.745, 10.259, 10.106], [0.727, 4.237, 5.53], [4.737, 3.721, 12.793], [4.074, 0.938, 10.993], [0.831, 7.546, 11.623], [1.226, 7.245, 8.619], [0.24, 4.218, 8.604], [3.363, 4.587, 13.036], [5.361, 7.169, 7.102], [0.87, 9.965, 8.443], [9.397, 2.346, 5.497], [8.293, 7.852, 11.744], [0.764, 1.297, 10.283], [4.699, 8.564, 6.716], [8.078, 1.757, 11.012], [9.644, 3.925, 5.899], [10.428, 0.563, 9.118], [2.009, 8.534, 12.134], [9.076, 10.342, 9.662], [4.219, 6.012, 7.035], [7.773, 5.666, 8.13], [6.551, 6.678, 6.11], [1.111, 2.257, 11.553], [4.839, 3.482, 11.19], [9.868, 3.688, 9.898], [0.819, 9.331, 6.943], [4.547, 2.208, 13.352], [2.749, 7.837, 8.458], [1.814, 3.294, 6.377], [8.05, 7.234, 10.249], [2.081, 1.517, 12.593], [3.797, 10.141, 13.231], [6.028, 4.55, 13.297], [2.451, 4.986, 11.737], [6.019, 4.172, 6.766], [0.948, 5.666, 8.716], [7.818, 0.164, 10.636], [6.344, 0.042, 9.957], [9.992, 1.498, 7.864], [9.849, 7.813, 12.215], [1.41, 1.772, 5.967], [4.642, 4.627, 10.078], [2.364, 9.515, 6.492], [7.235, 5.285, 6.62], [4.199, 7.577, 13.318], [1.842, 3.63, 11.079], [0.672, 7.769, 10.039], [9.025, 3.097, 11.19], [7.496, 5.173, 12.985], [4.112, 3.984, 8.683], [5.928, 7.349, 8.63], [10.37, 1.303, 6.283], [6.094, 5.334, 10.106], [10.195, 2.656, 12.239], [1.483, 3.366, 7.975], [7.836, 9.432, 11.751], [4.427, 8.897, 10.98], [8.161, 4.33, 11.765], [3.468, 5.624, 10.628], [8.346, 4.826, 5.504], [6.945, 4.978, 23.075], [3.833, 5.877, 26.042], [10.832, 0.626, 26.039], [0.982, 8.997, 21.64], [7.331, 8.404, 25.852], [4.167, 5.072, 23.077], [2.144, 7.197, 24.207], [3.77, 8.746, 23.77], [5.568, 7.337, 24.136], [2.137, 1.974, 24.191], [3.679, 10.336, 22.377], [10.833, 4.403, 27.428], [9.098, 2.209, 20.414], [9.081, 3.109, 27.799], [9.293, 4.311, 23.676], [2.082, 1.74, 26.322], [9.572, 1.294, 17.832], [5.581, 8.362, 27.807], [3.833, 4.402, 27.425], [9.098, 1.888, 24.161], [5.584, 1.739, 26.322], [4.004, 9.218, 18.729], [10.785, 6.668, 22.41], [10.918, 1.166, 22.294], [3.831, 3.15, 25.838], [8.811, 0.571, 21.775], [8.485, 7.617, 18.756], [2.086, 5.549, 27.859], [3.832, 0.624, 26.036], [9.082, 6.995, 26.339], [2.081, 3.109, 27.792], [8.662, 9.037, 16.24], [2.248, 5.972, 22.5], [9.082, 10.806, 27.856], [10.833, 5.879, 26.046], [7.311, 8.771, 23.712], [10.831, 9.659, 27.434], [8.849, 9.977, 18.278], [8.342, 5.522, 20.638], [5.582, 3.108, 27.794], [10.825, 3.154, 25.841], [8.862, 5.951, 22.643], [5.583, 5.548, 27.857], [10.826, 8.388, 23.675], [10.823, 8.406, 25.853], [9.08, 8.363, 27.814], [3.86, 2.937, 19.089], [7.331, 3.152, 25.839], [1.85, 4.396, 23.685], [9.082, 1.742, 26.324], [7.492, 3.188, 23.743], [5.584, 6.991, 26.335], [7.334, 4.401, 27.427], [6.879, 5.472, 18.135], [5.526, 2.209, 24.129], [10.145, 4.532, 18.984], [5.535, 0.811, 22.392], [3.832, 9.657, 27.431], [7.334, 5.877, 26.044], [2.083, 10.804, 27.853], [10.867, 2.915, 23.606], [5.581, 10.804, 27.854], [2.08, 8.363, 27.806], [9.084, 5.55, 27.86], [5.582, 6.338, 22.264], [3.654, 3.289, 23.795], [7.332, 9.657, 27.433], [10.814, 3.568, 15.284], [2.082, 6.992, 26.336], [7.333, 0.624, 26.039], [3.83, 8.402, 25.85], [9.03, 7.232, 24.253], [1.884, 9.692, 23.842], [5.232, 10.358, 18.72], [8.623, 3.873, 16.901], [4.076, 3.803, 20.48], [7.078, 10.034, 22.087], [9.172, 10.0, 20.25], [0.635, 9.078, 14.838], [5.333, 8.706, 15.774], [4.941, 0.965, 17.51], [10.824, 9.085, 17.71], [10.344, 6.741, 16.1], [8.132, 1.305, 18.027], [10.307, 8.427, 16.154], [7.245, 2.022, 22.165], [2.405, 0.515, 20.371], [5.123, 5.997, 15.552], [7.4, 7.383, 22.3], [5.522, 9.893, 23.969], [7.424, 6.429, 19.398], [1.825, 10.512, 21.859], [5.535, 4.787, 20.706], [1.261, 2.362, 19.29], [2.886, 7.516, 15.916], [8.445, 4.975, 14.291], [6.75, 9.541, 18.442], [5.356, 0.678, 20.289], [8.509, 2.125, 14.79], [9.135, 3.591, 15.331], [3.774, 7.438, 22.17], [2.698, 4.993, 20.712], [0.42, 3.8, 21.621], [9.238, 9.64, 23.34], [4.389, 7.456, 15.174], [6.045, 7.191, 20.169], [10.466, 3.208, 19.961], [4.139, 2.536, 21.92]]}, "run_times": ["melt and quench of 2 cells with the learned potential PET-MAD, 64 runs (180 atoms): 2,883 to 8,793 s each on 4 vCPUs (AMD EPYC, Intel Xeon).", "r²SCAN relaxation, 114 runs (180 atoms): 167 to 1,161 s each on 16 vCPUs (AMD EPYC, Intel Xeon).", "HSE06 single point, 4 runs (180 atoms): 916 to 1,909 s each on 16 vCPUs (AMD EPYC, Intel Xeon).", "r²SCAN relaxation (180 atoms): 895 s on 16 vCPUs (AMD EPYC)."]}